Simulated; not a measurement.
{"formula": "SrAg2F6", "space_group": "Cmcm", "property": "band gap", "method": {"name": "HSE06, without phonons or spin–orbit coupling", "program": "dft", "known_error": "We have no test on such magnets, and in our tests on 44 magnetic insulators of 3d metals HSE06 missed the measured gap by 0.7 eV on average."}, "notes": ["Whether the gap is direct is judged in the zone of the magnetic cell, which is twice as large as the crystal's primitive cell and folds its bands.", "The remaining notes are on the crystal's structure and ground state.", "r²SCAN can choose the wrong magnetic order, or give one to a crystal that really has none."], "values": {"band_gap_eV": 2.95, "gap_type": "indirect, but nearly direct", "least_direct_gap_eV": 2.98, "sizes_of_the_largest_moments_within_atomic_spheres_μB": {"Ag": 0.59, "F": 0.14}}, "structure": {"cell": {"a": 11.743, "b": 8.568, "c": 5.717}, "sites": [["Ag", "8g", 0.2359, 0.1071, 0.25], ["Sr", "4c", 0, 0.7993, 0.25], ["F", "8e", 0.1191, 0, 0], ["F", "16h", 0.1447, 0.3242, 0.5057]], "relaxed_in": "r²SCAN", "starting_structure": "a calculated one from the Alexandria database"}, "ground_state": {"method": "r²SCAN", "program": "dft", "energy_above_hull_meV_per_atom": 102, "band_gap_eV": 1.21, "magnetic_order": "antiferromagnetic"}, "notes_on_the_results": {"notes": ["The remaining notes are on the crystal's structure and ground state.", "The crystal's relaxation began in space group C2/c with 18 atoms in the primitive cell, and ended within 0.03 Å of the higher symmetry of space group Cmcm."]}, "run_times": {"this_property": ["HSE06 single point with band energies (36 atoms, 12 k-points, bands at 7 k-points, spin-polarised): 2.4 min on 32 vCPUs (Intel Xeon)."]}}